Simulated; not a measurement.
{"formula": "BaMgPd2Ga2", "space_group": "P-3m1", "property": "relaxed structure and formation energy", "method": {"name": "r²SCAN", "program": "dft", "known_error": "On alloys and other crystals with few anions or none in our tests, it missed measured formation enthalpies by 0.05 eV per atom and volumes by 1.5% on average. Its competing phases and elements may have used one too. Put on one zero, their energies agreed within 0.13 meV per atom in nine of ten, but about one magnetic run in fifty ended in another state."}, "notes": ["A learned potential took the relaxation's first steps, and DFT finished it. No distortion of lower symmetry was looked for, except any that an order of spins or orbitals brings, so the crystal may be unstable against one.", "The hull is built from a list of measured and predicted phases of these elements, in the same method. Most of those were relaxed by a learned potential and then loosely by DFT, which in a few left the potential's cell as it was.", "In our tests the cohesive energies of 22 transition metals missed by 0.4 eV per atom on average, and a compound carries its elements' errors in proportion.", "The states at the Fermi level are averaged over about 0.1 eV.", "Our list of phases has no other structure of this formula, so none was compared."], "structure": {"cell": {"a": 4.419, "c": 7.766}, "sites": [["Ba", "1a", 0, 0, 0], ["Mg", "1b", 0, 0, 0.5], ["Pd", "2d", "1/3", "2/3", 0.3656], ["Ga", "2d", "1/3", "2/3", 0.6959]], "relaxed_in": "r²SCAN", "before_relaxation": {"source": "a calculated one from the Alexandria database", "space_group": "P-3m1", "cell": {"a": 4.442, "c": 7.825}, "sites": [["Ba", "1a", 0, 0, 0], ["Mg", "1b", 0, 0, 0.5], ["Pd", "2d", "1/3", "2/3", 0.3604], ["Ga", "2d", "1/3", "2/3", 0.6984]]}}, "values": {"formation_energy_eV_per_atom": -0.695, "energy_above_hull_meV_per_atom": 0, "cohesive_energy_eV_per_atom": 3.63, "band_gap_eV": 0.0, "states_at_fermi_level_per_eV_per_atom": 0.51, "unenhanced_sommerfeld_coefficient_mJ_per_K2_per_mol_of_atoms": 1.21, "density_g_per_cm3": 6.5, "volume_Å3_per_atom": 21.89, "magnetic_order": "none", "dimensions_of_bonding": 3, "is_polar": false, "nearest_neighbours_Å": {"Pd–Ga": 2.57, "Mg–Pd": 2.76, "Ba–Ga": 3.48}, "neighbours": {"Ba": "6 Ga at 3.48 Å and 6 Pd at 3.82 Å", "Mg": "6 Pd at 2.76 Å and 6 Ga at 2.97 Å", "Pd": "4 Ga (1 at 2.57 and 3 at 2.60 Å), 3 Mg at 2.76 Å, 3 Pd at 3.30 Å and 3 Ba at 3.82 Å", "Ga": "4 Pd (1 at 2.57 and 3 at 2.60 Å), 3 Mg at 2.97 Å and 3 Ba at 3.48 Å"}, "shortest_distances_of_other_pairs_Å": {"Ba–Mg": 3.88, "Ga–Ga": 3.97}, "lowest_mixture_of_other_formulas": [{"formula": "BaPd2Ga2", "space_group": "P2_1/c", "share_of_atoms": 0.417, "formation_energy_eV_per_atom": -0.739, "structure_is_by_analogy": true}, {"formula": "MgPd", "space_group": "Pm-3m", "share_of_atoms": 0.333, "formation_energy_eV_per_atom": -0.717, "structure_is_from": "the Materials Project"}, {"formula": "BaGa2", "space_group": "P6/mmm", "share_of_atoms": 0.25, "formation_energy_eV_per_atom": -0.577, "structure_is_from": "the Materials Project"}], "energy_above_that_mixture_meV_per_atom": -3}, "notes_on_the_results": {"notes": ["The formation energy is relative to bcc Ba, hcp Mg, fcc Pd (ferromagnetic in r²SCAN, unlike the real metal; the moments lower it by about 10 meV per atom) and α-Ga.", "The relaxed crystal is itself among the listed phases, one from Alexandria.", "No lower state came from starting with parallel spins."]}, "run_times": {"relaxation_and_ground_state": ["The learned potential PET-MAD, first guess at the structure, which DFT may not use (6 atoms): 13 s on 4 vCPUs (AMD EPYC).", "r²SCAN single point, 5 runs (6 atoms): from 7 s (75 k-points, spin-polarised) to 13 s (288 k-points, spin-polarised, light settings) on 4 vCPUs (AMD EPYC), summing to 52 s.", "r²SCAN relaxation (6 atoms, 375 k-points, 7 steps): 22 s on 4 vCPUs (AMD EPYC).", "r²SCAN relaxation (6 atoms, 847 k-points, 4 steps): 13 s on 16 vCPUs (AMD EPYC).", "r²SCAN single point with band energies (6 atoms, 375 k-points, bands at 202 k-points): 24 s on 4 vCPUs (AMD EPYC).", "Together these used 11 vCPU-minutes."]}}